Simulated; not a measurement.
{"formula": "La3SbAs2", "space_group": "Immm", "property": "Bader charges", "method": {"name": "r²SCAN+rVV10, with Bader's analysis of the density", "program": "our DFT code", "known_error": "In our tests on over 100 crystals, our DFT code's and VASP's mean charges of an element differed by 0.01 e in the median, and by about 0.3 e at most, in perchlorates, where our DFT code's match a calculation with all the electrons."}, "notes": ["A Bader charge is not an oxidation state: in a salt it's usually smaller, and in an alloy it also counts how the atoms share the space.", "Our own script averages the atoms' charges, and gives any maximum of the density on a bond between two like atoms of a non-metal or metalloid to those atoms.", "Electrons between the atoms, as in an electride, count as an atom's unless the density has a maximum there.", "The values leave out spin–orbit coupling."], "caution": "The crystal's structure or ground state is in some doubt; see the notes after the results.", "values": {"mean_charges_e": {"La": 1.65, "Sb": -1.57, "As": -1.69}, "mean_basin_volumes_Å3": {"La": 23.5, "Sb": 42.6, "As": 37.0}}, "structure": {"cell": {"a": 4.436, "b": 6.314, "c": 13.371}, "sites": [["La", "2a", 0, 0, 0], ["La", "4i", 0, 0, 0.3241], ["Sb", "2d", 0.5, 0, 0.5], ["As", "4j", 0.5, 0, 0.165]], "relaxed_in": "r²SCAN+rVV10", "starting_structure": "a calculated one from the Alexandria database"}, "ground_state": {"method": "r²SCAN+rVV10", "program": "our DFT code", "energy_above_hull_meV_per_atom": 24, "magnetic_order": "none"}, "notes_on_the_results": {"notes": ["The remaining notes are on the crystal's structure and ground state.", "The ground state's bands, in r²SCAN+rVV10, touch or overlap only slightly, and that functional can close a real gap."]}, "run_times": {"this_property": ["Our DFT code, r²SCAN+rVV10 single point with Bader charges (6 atoms, 480 k-points): 33 s on 4 vCPUs (AMD EPYC)."]}}